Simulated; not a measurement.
{"formula": "Rb2WBr2F4", "space_group": "I4/mmm", "property": "magnetocrystalline anisotropy and orbital moments", "method": {"name": "r²SCAN with spin–orbit coupling", "program": "dft", "known_error": "Our tests hardly cover such a crystal, and so don't give its error."}, "notes": ["In the calculated order, spins are opposed in all of the W–W pairs at 6.53 Å and in none at 6.82 Å. The real crystal's pattern can be another.", "With 4d and 5d ions we have set three insulators against measurements, whose sizes are uncertain by a factor of two or three. For SrRu₂O₆ and NaOsO₃ r²SCAN gave the measured easy axis, but a smaller size, by up to about five times, or fifteen with canting left out. For (NH₄)₂ReF₆, with rubidium standing in for its ammonium, it gave about twice the size that a powder's susceptibility suggests, and the other sign.", "The finest k-mesh has 72 points, with a smearing of 0.05 eV.", "The anisotropy is for 0 K, and includes the dipolar energy.", "The remaining notes are on the crystal's structure and ground state.", "The magnetic orders were compared without spin–orbit coupling, which is strong on W, and can change which is lowest.", "r²SCAN+U+rVV10 can choose the wrong magnetic order, or give one to a crystal that really has none."], "caution": "Some of these results are doubtful; see the notes after them.", "values": {"anisotropy_constant_MJ_per_m3": -20.0, "anisotropy_energy_meV_per_magnetic_atom": -26, "easy_plane_at_right_angles_to": "c", "direction_is_clear_of_the_known_error": null}, "structure": {"cell": {"a": 6.825, "c": 8.81}, "sites": [["Rb", "4d", 0, 0.5, 0.25], ["W", "2a", 0, 0, 0], ["Br", "4e", 0, 0, 0.2927], ["F", "8h", 0.202, 0.202, 0]], "relaxed_in": "r²SCAN+U+rVV10 (U = 3 eV on W)", "starting_structure": "a calculated one from the Alexandria database"}, "ground_state": {"method": "r²SCAN+U+rVV10", "program": "dft", "energy_above_hull_meV_per_atom": 14, "magnetic_order": "antiferromagnetic"}, "notes_on_the_results": {"notes": ["Its anisotropy is larger than any that has been measured without f electrons, so it is probably much too high.", "These values may be far off, even in sign, since it is an insulator whose W has 2 of one spin's d orbitals, and none of the other's, over 80% full.", "The anisotropy is from self-consistent runs with spin–orbit coupling, since second variation fails for it. In r²SCAN, without the coupling, the spin moments within atomic spheres are W ±0.85, F ±0.04 μB. This calculation leaves out the U, so its moments and gap differ from the ground state's. Without spin–orbit coupling, and on a rough k-mesh, the gap is about 1.2 eV. With the coupling, the narrowest in the self-consistent runs is 1.01 eV.", "The spins come out lying in the plane at right angles to c. Along c they cost 25.61 meV per magnetic atom more, so K = −20.00 MJ/m³.", "No orbital moments are given, since they come from second variation, which fails for this crystal.", "The remaining notes are on the crystal's structure and ground state.", "The gap in r²SCAN+U+rVV10 may be too narrow, but a U on Mo or W can also open a gap in a crystal that is really a metal."]}, "run_times": {"this_property": ["r²SCAN single point with force-theorem magnetic anisotropy, stopped by an error (18 atoms, 32 k-points, spin-polarised): 31 s on 16 vCPUs (Intel Xeon).", "r²SCAN single point (18 atoms, 32 k-points, spin-polarised): 22 s on 4 vCPUs (Intel Xeon).", "pymatgen, Ewald sums of magnetic dipoles: 1 s on 4 vCPUs (AMD EPYC).", "r²SCAN+SOC single point, 6 runs (18 atoms): from 72 s (32 k-points) to 3.2 min (72 k-points) on 16 vCPUs (Intel Xeon), summing to 11 min.", "Together these used 3.1 vCPU-hours."]}}